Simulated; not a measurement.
{"formula": "ZnHfO3", "space_group": "R-3c", "property": "lattice thermal conductivity", "of": {"temperature_K": 300}, "method": {"name": "harmonic phonons by finite displacements in r²SCAN", "program": "Our DFT code for the forces and phonopy 4.13 for the interpolation, with our own scripts for the force constants and sums", "known_error": "In our tests of r²SCAN, 11 of 136 crystals with a measured structure had an imaginary mode, and in 7 crystals whose lowest mode was at 20i to 73i cm⁻¹, VASP's lay within 9 cm⁻¹ of it."}, "notes": ["The values leave out spin–orbit coupling.", "The remaining notes are on the crystal's structure and ground state.", "The gap in r²SCAN is typically 20 to 30% too narrow, by our tests."], "caution": "Some of these results are doubtful; see the notes after them.", "values": {"conductivity_W_per_m_K": null}, "structure": {"cell": {"a": 5.321, "c": 14.444}, "sites": [["Zn", "6a", 0, 0, 0.25], ["Hf", "6b", 0, 0, 0], ["O", "18e", 0.3599, 0, 0.25]], "relaxed_in": "r²SCAN", "starting_structure": "a calculated one from the Open Quantum Materials Database"}, "ground_state": {"method": "r²SCAN", "program": "our DFT code", "energy_above_hull_meV_per_atom": 79, "magnetic_order": "none"}, "notes_on_the_results": {"notes": ["No conductivity was calculated, since the Boltzmann equation needs every phonon to be real.", "There are imaginary modes at 3 of the 4 wavevectors that were calculated. The lowest calculated mode is 42i cm⁻¹ at Γ. It has 67% of its kinetic energy on Zn and 27% on O, and moves the atoms mostly along c. Zn moves furthest. So the crystal would distort at 0 K, unless zero-point motion prevents it. Heat can make such a structure stable, which harmonic phonons can't show."]}, "run_times": {"this_property": ["Our DFT code, r²SCAN single point, 30 runs: from 8 s (10 atoms, 128 k-points) to 39 s (20 atoms, 64 k-points) on 4 vCPUs (AMD EPYC), summing to 15 min.", "Our DFT code, r²SCAN DFPT permittivity and Born charges with their ground state (10 atoms, 108 k-points, further k-points of its own for the field's response): 21 s on 4 vCPUs (Intel Xeon Platinum 8259CL).", "phonopy, phonon spectrum and thermal properties from given force constants (10 atoms): 3 s on 4 vCPUs (AMD EPYC).", "phonopy, phonon density of states from given force constants (10 atoms): 2 s on 4 vCPUs (AMD EPYC).", "Together these used 60 vCPU-minutes."]}}